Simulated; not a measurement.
{"formula": "YZn10Ga2", "space_group": "Fmmm", "property": "electric field gradients and quadrupole couplings", "method": {"name": "r²SCAN", "program": "dft", "known_error": "In our tests on 74 crystals, 83 quadrupole couplings of various elements lay typically 10% from the measured ones, and within 25% four times in five, though small ones can be far off."}, "notes": ["The gradients are for atoms at rest. Vzz is the tensor's principal value of largest size. A coupling is the size of eQVzz/h, for the isotope's tabulated quadrupole moment Q (Stone, IAEA, INDC(NDS)-0833, 2021). A site's number counts its element's sites in the structure's order."], "caution": "Some of these results are doubtful; see the notes after them.", "structure": {"cell": {"a": 5.307, "b": 12.287, "c": 12.411}, "sites": [["Y", "4a", 0, 0, 0], ["Zn", "8d", 0.25, 0, 0.25], ["Zn", "16m", 0, 0.1073, 0.3899], ["Zn", "16m", 0, 0.176, 0.1804], ["Ga", "8e", 0.25, 0.25, 0]], "relaxed_in": "r²SCAN", "starting_structure": "a calculated one from the Alexandria database"}, "values": {"sites": {"Y": {"Vzz_1e21_V_per_m2": -1.77, "asymmetry": 0.07}, "Zn1": {"Vzz_1e21_V_per_m2": -1.03, "asymmetry": 0.38, "isotope": "67Zn", "quadrupole_coupling_size_MHz": 3.04, "highest_NQR_line_MHz": 0.889}, "Zn2": {"Vzz_1e21_V_per_m2": 1.23, "asymmetry": 0.12, "isotope": "67Zn", "quadrupole_coupling_size_MHz": 3.63, "highest_NQR_line_MHz": 1.09}, "Zn3": {"Vzz_1e21_V_per_m2": -4.26, "asymmetry": 0.96, "isotope": "67Zn", "quadrupole_coupling_size_MHz": 12.6, "highest_NQR_line_MHz": 3.35}, "Ga": {"Vzz_1e21_V_per_m2": -3.0, "asymmetry": 0.51, "Vzz_axis": "at 43° to its shortest bond (to Zn)", "isotope": "69Ga", "quadrupole_coupling_size_MHz": 12.4, "highest_NQR_line_MHz": 6.46}}}, "ground_state": {"method": "r²SCAN", "program": "dft", "energy_above_hull_meV_per_atom": 50, "magnetic_order": "none"}, "notes_on_the_results": {"notes": ["By Löwdin's projections, Ga's p orbital along the axis of Vzz holds 1.17 electrons, and the two across it 1.01 each on average. These counts move charge from anions to cations, so they compare only between sites with like neighbours, and to about 0.03 electron. In our tests an imbalance of under 0.2 electron followed the gradient poorly.", "At Y, Zn1, Zn2 and Zn3, a coarser mesh of k-points may change the gradient by up to a quarter, or by 0.04 × 10²¹ V/m² where it is small.", "Where the asymmetry is near 1, Vzz's sign and axis say little."]}, "run_times": {"this_property": ["r²SCAN single point with electric field gradients, 2 runs (13 atoms): 13 s (900 k-points) and 13 s (500 k-points) on 16 vCPUs (AMD EPYC).", "r²SCAN single point (13 atoms, 500 k-points): 19 s on 16 vCPUs (AMD EPYC).", "Together these used 12 vCPU-minutes."]}}